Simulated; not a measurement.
{"formula": "Sr5In2Bi", "space_group": "I4/mcm", "property": "orbital make-up of the electronic states", "method": {"name": "r²SCAN, with Löwdin's projections of the states", "program": "our DFT code", "known_error": "In our tests on 61 crystals, our DFT code and VASP agreed within 0.05 eV on a centre and 1 point on a share nine times in ten, but another choice of orbitals often changes a share by 10 to 60% of itself, and typically moves a centre by 0.1 eV, or by 0.3 for an early metal's d and 0.7 for a metal's p."}, "notes": ["Our DFT code projects the states on free atoms' orbitals, made orthogonal by Löwdin's method, and our own script averages over energy, so counts and shares are approximate.", "A shell's centre is the mean energy of the middle 80% of its filled states, over all its element's atoms, and its marks are the means around their 10% and 90% points. Its count includes its share of the bonds, so a formally empty shell has one too.", "Energies are from the Fermi level, and states are counted down to −17 eV. A shell may have gaps between its marks, so its centre is a mean and needn't be a level. Weight in a distant band can pull a mark far out, and the centre too.", "Densities of states are of both spins, and are converged to about 5%, except beside narrow peaks and in dips. Those at the Fermi level are averaged over about 0.1 eV, so beside a steep edge they take in its tail.", "The rest of the states lies in shells that aren't named, such as most elements' outer s, or in no orbital, as between the atoms. Most metals' empty p shells aren't projected on, so their neighbours' counts and shares take in part of that weight.", "The empty d shell of Sr is projected on for the shares, and not for the counts.", "The d shell of Sr is wide enough to take in part of the neighbours' states, so its weight at the Fermi level can be too high.", "These states are calculated without spin–orbit coupling, which would split Bi 6p and In 5p."], "caution": "The crystal's structure or ground state is in some doubt; see the notes after the results.", "structure": {"cell": {"a": 8.888, "c": 15.68}, "sites": [["Sr", "4c", 0, 0, 0], ["Sr", "16l", 0.1735, 0.6735, 0.1422], ["In", "8h", 0.3834, 0.8834, 0], ["Bi", "4a", 0, 0, 0.25]], "relaxed_in": "r²SCAN", "starting_structure": "a calculated one from the Alexandria database"}, "values": {"filled_shells": {"In 5s": {"electrons_per_atom": 1.5, "centre_eV": -5.16, "lower_mark_eV": -6.3, "upper_mark_eV": -2.9}, "In 5p": {"electrons_per_atom": 3.3, "centre_eV": -1.03, "lower_mark_eV": -3.2, "upper_mark_eV": -0.2}, "Bi 6s": {"electrons_per_atom": 1.9, "centre_eV": -10.51, "lower_mark_eV": -10.6, "upper_mark_eV": -10.1}, "Bi 6p": {"electrons_per_atom": 4.8, "centre_eV": -2.03, "lower_mark_eV": -2.7, "upper_mark_eV": -0.9}}, "states_at_the_fermi_level_per_eV_per_atom": 0.42, "mean_states_per_eV_per_atom_in_ranges_from_the_fermi_level": {"−1.5 to 0 eV": 0.67, "−0.3 to 0 eV": 0.65, "0 to 0.3 eV": 0.54, "0 to 1.5 eV": 0.63}, "shares_at_the_fermi_level_percent": {"Sr 4d": 51, "In 5p": 33, "Bi 6p": 3, "In 5s": 1, "the rest": 12}, "states_at_the_fermi_level_per_eV_per_atom_of_its_element": {"Sr 4d": 0.34, "In 5s": 0.012, "In 5p": 0.56, "Bi 6s": 0.005, "Bi 6p": 0.085}}, "ground_state": {"method": "r²SCAN", "program": "our DFT code", "energy_above_hull_meV_per_atom": 18, "magnetic_order": "ferromagnetic", "kind_of_order_is_decided_in_this_method": false}, "notes_on_the_results": {"notes": ["Within 1.5 eV of the Fermi level the density of states, per eV and atom and averaged over about 0.1 eV, is highest (1.49) at the upper end of that range. Within 1.5 eV of the Fermi level it is lowest (0.25) at +0.60 eV.", "The remaining notes are on the crystal's structure and ground state.", "The magnetic order is undecided, since the lowest states are too close to rank with confidence. DFT often gives a metal weak moments that the real one lacks, so this one's may not be real."]}, "run_times": {"this_property": ["Our DFT code, r²SCAN single point with density of states, 2 runs (16 atoms, 5×5×5 k-mesh, 9×9×9 k-mesh for the density of states, spin-polarised): 2.2 min each on 16 vCPUs.", "Of these, the runs added for the analysis of the shells (methods run: r²SCAN) used 35 vCPU-minutes.", "Of these, the runs added for the analysis of the Fermi level (methods run: r²SCAN) used 36 vCPU-minutes.", "A calculation may also rest on runs that weren't added for it."]}}